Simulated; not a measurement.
{"formula": "Li4FeVTe2O12", "space_group": "P1", "property": "magnetic ground state among collinear orders", "method": {"name": "r²SCAN+U (U = 2.5 eV on Fe and 1 eV on V)", "program": "dft", "known_error": "On oxides and halides with a U in our tests, it told rightly whether a magnet has a net moment or is an antiferromagnet in 158 of 184, missed measured ordered moments by 0.3 μB on average, and gave an order to 10 of 11 that really have none. Its competing phases and elements may have used any of our builds. Put on one zero, their energies agreed within 0.13 meV per atom in nine of ten, but about one magnetic run in fifty ended in another state."}, "notes": ["The moments are spins alone, and a site's is that within a sphere whose radius is about 0.4 of its atom's shortest bond.", "A label such as O3 counts that element's sites, in the structure's order.", "The values with spin–orbit coupling rest on a further run, with no atom moved and the spins started along c. All the others leave it out.", "In our tests on oxides, the gap in r²SCAN with a U missed measured ones by 0.5 eV on average, and was about as often too wide as too narrow."], "caution": "Some of these results are doubtful; see the notes after them.", "structure": {"cell": {"a": 5.028, "b": 5.317, "c": 7.372, "alpha": 94.23, "beta": 90.1, "gamma": 90.23}, "sites": [["Li", "1a", 0, 0, 0], ["Li", "1a", 0.0001, 0.9767, 0.496], ["Li", "1a", 0.4942, 0.4701, 0.011], ["Li", "1a", 0.5028, 0.4959, 0.4818], ["Fe", "1a", 0.4993, 0.0553, 0.211], ["V", "1a", -0.0007, 0.5467, 0.7207], ["Te", "1a", 0.0076, 0.5669, 0.2177], ["Te", "1a", 0.4953, 0.0535, 0.7059], ["O", "1a", 0.13, 0.5908, 0.4607], ["O", "1a", 0.1726, 0.8918, 0.7619], ["O", "1a", 0.1889, 0.2723, 0.1329], ["O", "1a", 0.2982, 0.755, 0.1287], ["O", "1a", 0.3019, 0.3937, 0.7632], ["O", "1a", 0.3739, 0.0987, 0.4675], ["O", "1a", 0.6256, 0.0943, 0.9432], ["O", "1a", 0.6843, 0.3992, 0.2537], ["O", "1a", 0.6968, 0.768, 0.6277], ["O", "1a", 0.8062, 0.279, 0.6371], ["O", "1a", 0.8336, 0.8859, 0.2526], ["O", "1a", 0.8751, 0.5793, 0.9383]], "relaxed_in": "r²SCAN+U (U = 2.5 eV on Fe and 1 eV on V)", "starting_structure": "a calculated one from the Alexandria database"}, "values": {"magnetic_order": "antiferromagnetic", "kind_of_order_is_decided_in_this_method": true, "net_moment_μB_per_formula_unit": 0.0, "site_moments_μB": {"Fe": [3.96, -3.96], "O3": [0.04, -0.04], "O4": [0.08, -0.08], "O6": [0.08, -0.08], "O7": [0.05, -0.05], "O8": [0.05, -0.05], "O11": [0.09, -0.09]}, "with_spin_orbit": {"sizes_of_spin_moments_μB": {"Fe": 3.96}}, "without_it_on_the_same_k_points": {"sizes_of_spin_moments_μB": {"Fe": 3.96}}, "list_of_orders": [{"order": "the ground state's order (spins opposed in all of the Fe–Fe pairs at 5.03 Å, all at 5.32 Å, none at 7.33 Å and all at 7.37 Å)", "energy_meV_per_magnetic_atom": -14.8}, {"order": "spins opposed in all of the Fe–Fe pairs at 5.03 Å, all at 5.32 Å, none at 7.33 Å and none at 7.37 Å", "energy_meV_per_magnetic_atom": -14.7}, {"order": "spins opposed in none of the Fe–Fe pairs at 5.03 Å, all at 5.32 Å, all at 7.33 Å and none at 7.37 Å", "energy_meV_per_magnetic_atom": -9.3}, {"order": "spins opposed in none of the Fe–Fe pairs at 5.03 Å, all at 5.32 Å, all at 7.33 Å and all at 7.37 Å", "energy_meV_per_magnetic_atom": -9.2}, {"order": "parallel spins", "energy_meV_per_magnetic_atom": 0}]}, "ground_state": {"method": "r²SCAN+U", "program": "dft", "energy_above_hull_meV_per_atom": 47}, "notes_on_the_results": {"notes": ["By their coarse meshes of k-points, the list's energies can be several meV off.", "Spins are opposed in all of the Fe–Fe pairs at 5.03 Å and in all at 5.32 Å. The spins form alternating (1 −1 1) layers, 3.3 Å apart.", "This is the lowest state found from nine collinear starts. The list's distances and energies, per Fe, are from rougher runs with fewer k-points, on the structure relaxed from parallel spins. With the two compared states relaxed and with the full k-points, this state lies 15.1 meV per Fe below parallel spins. The list leaves out further states, from −4.2 up."]}}